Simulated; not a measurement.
{"formula": "TlHgCoCl5", "space_group": "C2/c", "property": "Bader charges", "method": {"name": "r²SCAN+U+rVV10 (U = 2.3 eV on Co), with Bader's analysis of the density", "program": "our DFT code", "known_error": "In our tests on over 100 crystals, our DFT code's and VASP's mean charges of an element differed by 0.01 e in the median, and by about 0.3 e at most, in perchlorates, where our DFT code's match a calculation with all the electrons."}, "notes": ["Sites are numbered by element in the order of the structure's list, and are given only where an element's atoms differ by 0.05 e or more.", "A Bader charge is not an oxidation state: in a salt it's usually smaller, and in an alloy it also counts how the atoms share the space.", "Our own script averages the atoms' charges, and gives any maximum of the density on a bond between two like atoms of a non-metal or metalloid to those atoms.", "The values leave out spin–orbit coupling.", "The remaining notes are on the crystal's structure and ground state.", "In our tests on five chlorides and bromides, the gap in r²SCAN with a U was up to 1.5 eV too narrow.", "r²SCAN+U+rVV10 can choose the wrong magnetic order, or give one to a crystal that really has none."], "caution": "The crystal's structure or ground state is in some doubt; see the notes after the results.", "values": {"mean_charges_e": {"Tl": 0.78, "Hg": 0.97, "Co": 1.23, "Cl": -0.6}, "charges_of_unlike_sites_e": {"Cl1": -0.45, "Cl2": -0.62, "Cl3": -0.64}, "mean_basin_volumes_Å3": {"Tl": 30.8, "Hg": 20.4, "Co": 13.0, "Cl": 30.5}}, "structure": {"cell": {"a": 8.725, "b": 11.951, "c": 8.942, "beta": 111.71}, "sites": [["Tl", "4e", 0, 0.3579, 0.25], ["Hg", "4a", 0, 0, 0], ["Co", "4e", 0, 0.6837, 0.25], ["Cl", "4e", 0, 0.0902, 0.25], ["Cl", "8f", 0.1246, 0.2095, 0.6185], ["Cl", "8f", 0.1774, 0.4237, 0.9517]], "relaxed_in": "r²SCAN+U+rVV10 (U = 2.3 eV on Co)", "starting_structure": "a calculated one from the Alexandria database"}, "ground_state": {"method": "r²SCAN+U+rVV10", "program": "our DFT code", "energy_above_hull_meV_per_atom": 51, "magnetic_order": "antiferromagnetic", "kind_of_order_is_decided_in_this_method": false}, "notes_on_the_results": {"notes": ["The remaining notes are on the crystal's structure and ground state.", "The magnetic order is undecided, since the lowest states are too close to rank with confidence.", "The gap depends on the order: in r²SCAN+U+rVV10 and on the same k-points, another state, with a net moment of 3.0 μB per formula unit, has a gap that is 0.10 eV narrower."]}, "run_times": {"this_property": ["Our DFT code, r²SCAN+U+rVV10 single point with Bader charges (32 atoms, 48 k-points, spin-polarised): 83 s on 16 vCPUs (Intel Xeon)."]}}